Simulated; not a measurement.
{"formula": "Zr2TaFe8Al", "space_group": "R3m", "property": "band gap", "method": {"name": "HSE06, without phonons or spin–orbit coupling", "program": "dft", "known_error": "In our tests HSE06 closed several narrow gaps, of up to 0.3 eV, and an optical one of 0.75 eV. A zero can also be false where the real crystal has a lower symmetry."}, "notes": ["The remaining notes are on the crystal's structure and ground state.", "r²SCAN puts the magnetic metals Cr, Fe and Co too low in energy beside many of their compounds, so one that has been made can seem unstable, most of all where that element is among its competing phases.", "The magnetic orders were compared without spin–orbit coupling, which is strong on Ta, and can change which is lowest.", "r²SCAN can give a metal moments that are too large, or that the real one lacks, and can choose the wrong order."], "structure": {"cell": {"a": 4.908, "c": 24.036}, "sites": [["Zr", "3a", 0, 0, 0], ["Zr", "3a", 0, 0, 0.4957], ["Ta", "3a", 0, 0, 0.6222], ["Fe", "3a", 0, 0, 0.3097], ["Fe", "3a", 0, 0, 0.8096], ["Fe", "9b", 0.1669, 0.8331, 0.8935], ["Fe", "9b", 0.168, 0.832, 0.3931], ["Al", "3a", 0, 0, 0.124]], "relaxed_in": "r²SCAN", "starting_structure": "a calculated one, made by putting other elements into a structure from the Materials Project or the Crystallography Open Database and relaxing it with the learned potential PET-OMat"}, "values": {"band_gap_eV": 0.0}, "ground_state": {"method": "r²SCAN", "program": "dft", "energy_above_hull_meV_per_atom": 32, "band_gap_eV": 0.0, "band_gap_with_spin_orbit_eV": 0.0, "magnetic_order": "ferrimagnetic"}, "notes_on_the_results": {"notes": ["Neither spin has a gap at the Fermi level in HSE06."]}, "run_times": {"this_property": ["HSE06 single point with band energies (12 atoms, 108 k-points, bands at 10 k-points, spin-polarised): 3.0 min on 16 vCPUs (AMD EPYC).", "HSE06 single point (12 atoms, 108 k-points, spin-polarised): 66 s on 16 vCPUs (AMD EPYC).", "Together these used 65 vCPU-minutes."]}}